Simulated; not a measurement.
{"formula": "BaPtSi", "space_group": "P2_1/c", "property": "optical response and colour of a metal", "method": {"name": "r²SCAN", "program": "dft", "known_error": "In our tests on 21 metals, its reflectance near 633 nm missed the measured one by 4 percentage points in the median, but by 19 to 28 in copper, TiN and AuAl₂, and in an earlier test by 38 in VN."}, "notes": ["The spectrum is that of independent particles, without local fields or spin–orbit coupling. The free electrons' damping isn't calculated, but taken as 0.1 eV. The transitions between bands are smeared by 0.1 eV, and their lifetimes, which would smooth peaks and dips, are left out.", "A reflectance is a flat surface's at normal incidence, and the colour is that of its mirror reflection in daylight. They and ε are means over polarisations. The film is free-standing and has that mean ε, and the sunlight is AM1.5G. The sphere is far smaller than the wavelength, and a value for a range is a mean over photon energy.", "The lowest plasmon is taken as the first energy at which ε₁ rises through zero with an ε₂ under 2, or under 5 if that zero is sharp. The strongest peak of energy loss can lie far higher. Over 8 eV ε₁ often grazes zero, so the plasmon can be many eV wide, and another zero could have counted. Its energy hasn't been tested against measurement."], "values": {"unscreened_plasma_energy_of_free_electrons_eV": 2.28, "least_unscreened_plasma_energy_over_polarisations_eV": 1.82, "polarisation_of_plasmon_and_onset": "in the direction in which the crystal conducts best", "lowest_plasmon_eV": 11.02, "interband_onset_eV": null, "reflectance_percent": {"450 nm": 33, "550 nm": 40, "633 nm": 46, "650 nm": 46}, "permittivity_at_633_nm": {"ε1": -0.47, "ε2": 12}, "interband_ε2": {"0.5 eV": 33, "0.75 eV": 26, "1 eV": 24, "1.25 eV": 21, "1.5 eV": 19, "2 eV": 11, "3 eV": 8.3, "5 eV": 5.8}, "plasmonic_quality_−ε1/ε2_at_633_nm": 0.04, "colour_CIELAB": {"L*": 70, "a*": 2, "b*": 8, "C*": 9}, "sunlight_absorbed_by_an_opaque_piece_percent": 53, "daylight_through_a_10_nm_film_percent": 42, "width_of_hyperbolic_range_eV": 0.0, "absorption_of_a_small_sphere_in_water_um2_per_um3": {"400 to 700 nm": 21, "700 to 1350 nm": 7.3}, "mean_interband_ε2_from_800_to_2500_nm": 24}, "structure": {"cell": {"a": 6.658, "b": 6.749, "c": 7.865, "beta": 118.77}, "sites": [["Ba", "4e", 0.1851, 0.1315, 0.3815], ["Pt", "4e", 0.3947, 0.608, 0.321], ["Si", "4e", 0.3178, 0.6455, 0.5884]], "relaxed_in": "r²SCAN", "starting_structure": "a calculated one from the Alexandria database"}, "ground_state": {"method": "r²SCAN", "program": "dft", "energy_above_hull_meV_per_atom": 80, "magnetic_order": "none"}, "notes_on_the_results": {"notes": ["The free electrons' plasma energy is 2.28 eV (2.6 at 4° from c, 2.4 along b and 1.8 nearly perpendicular to the bc plane). The plasmon is given for light polarised in the direction in which the crystal conducts best. That polarisation's ε₁ first rises through zero at 0.60 eV, but with an ε₂ of 33 that is too damped to count as a plasmon. The lowest zero that is sharp, or has little loss, is the plasmon at 11.02 eV.", "For light polarised in the direction in which the crystal conducts best, the ε₂ of the transitions between bands is already over 1 at 0.3 eV, the lowest energy that is looked at, so no onset is given. A clear window, in which it stays under 1 just above the plasmon, is looked for only where the plasmon lies under 5 eV.", "At 633 nm, by axis, ε is −4.9 + 13i at 6° from c, −0.13 + 14i along b and 3.6 + 8.8i nearly perpendicular to the bc plane. Depending on the polarisation, the reflectance runs from 34 to 56%, a contrast of 21 points by the unrounded values.", "The absorption of a small sphere of it in water has no strong, clear peak between 0.5 and 5 eV, but rises to 66 μm² per μm³ by 5 eV. The sphere's plasmon needs ε₁ near −3.5 and a small ε₂.", "From 4.44 eV to 7.47 eV, ε₁ is negative for one polarisation and positive for another, and that is the widest of several such stretches. But to count as hyperbolic it has to be larger in size than ε₂ in both, and no such range is 0.05 eV wide. Within that stretch it comes nearest at 6.48 eV, where ε is −0.85 + 4.2i at 7° from c and 0.94 + 4.5i nearly perpendicular to the bc plane.", "The remaining notes are on the crystal's structure and ground state.", "The crystal lies 80 meV per atom above another structure of this formula, one from the Materials Project in space group P2_13."]}, "run_times": {"this_property": ["r²SCAN single point with independent-particle optics (12 atoms, 210 k-points, 105-point k-mesh for the optics, 191 bands, k·p interpolation between the k-points): 60 s on 16 vCPUs (Intel Xeon)."]}}